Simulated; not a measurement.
{"formula": "RbSnI3", "space_group": "Pnma", "property": "Bader charges", "method": {"name": "r²SCAN+rVV10, with Bader's analysis of the density", "program": "our DFT code", "known_error": "In our tests on over 100 crystals, our DFT code's and VASP's mean charges of an element differed by 0.01 e in the median, and by about 0.3 e at most, in perchlorates, where our DFT code's match a calculation with all the electrons."}, "notes": ["Sites are numbered by element in the order of the structure's list, and are given only where an element's atoms differ by 0.05 e or more.", "A Bader charge is not an oxidation state: in a salt it's usually smaller, and in an alloy it also counts how the atoms share the space.", "Our own script averages the atoms' charges, and gives any maximum of the density on a bond between two like atoms of a non-metal or metalloid to those atoms.", "The values leave out spin–orbit coupling.", "The remaining notes are on the crystal's structure and ground state.", "The gap of a halide in r²SCAN+rVV10 is typically 25 to 35% too narrow, by our tests.", "With spin–orbit coupling a gap in r²SCAN+rVV10 is usually too narrow, so it needn't be nearer the real one than the gap without."], "caution": "The crystal's structure or ground state is in some doubt; see the notes after the results.", "structure": {"cell": {"a": 10.176, "b": 4.698, "c": 17.258}, "sites": [["Rb", "4c", 0.0864, 0.25, 0.1715], ["Sn", "4c", 0.3403, 0.25, 0.9398], ["I", "4c", 0.1972, 0.25, 0.7883], ["I", "4c", 0.3395, 0.25, 0.5053], ["I", "4c", 0.4708, 0.25, 0.1203]], "relaxed_in": "r²SCAN+rVV10", "starting_structure": "a measured one from the Crystallography Open Database"}, "values": {"mean_charges_e": {"Rb": 0.84, "Sn": 0.97, "I": -0.6}, "charges_of_unlike_sites_e": {"I1": -0.64, "I2": -0.61, "I3": -0.56}, "mean_basin_volumes_Å3": {"Rb": 30.0, "Sn": 25.5, "I": 50.3}}, "ground_state": {"method": "r²SCAN+rVV10", "program": "our DFT code", "energy_above_hull_meV_per_atom": 0, "magnetic_order": "none"}, "notes_on_the_results": {"notes": ["The remaining notes are on the crystal's structure and ground state.", "Learned potentials relaxed some other structures of this formula and put them higher, and DFT didn't calculate them, so one may still be lower.", "The ground state's band edges weren't searched for again with spin–orbit coupling, so its gap with that may be too wide."]}, "run_times": {"this_property": ["Our DFT code, r²SCAN+rVV10 single point with Bader charges (20 atoms, 60 k-points): 28 s on 16 vCPUs (AMD EPYC)."]}}